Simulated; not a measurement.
{"formula": "NaBi2NbO6", "space_group": "P2_1/c", "property": "Bader charges", "method": {"name": "r²SCAN, with Bader's analysis of the density", "program": "our DFT code", "known_error": "In our tests on over 100 crystals, our DFT code's and VASP's mean charges of an element differed by 0.01 e in the median, and by about 0.3 e at most, in perchlorates, where our DFT code's match a calculation with all the electrons."}, "notes": ["A Bader charge is not an oxidation state: in a salt it's usually smaller, and in an alloy it also counts how the atoms share the space.", "Our own script averages the atoms' charges, and gives any maximum of the density on a bond between two like atoms of a non-metal or metalloid to those atoms.", "The values leave out spin–orbit coupling.", "The remaining notes are on the crystal's structure and ground state.", "With spin–orbit coupling a gap in r²SCAN is usually too narrow, so it needn't be nearer the real one than the gap without."], "values": {"mean_charges_e": {"Na": 0.88, "Bi": 1.96, "Nb": 2.84, "O": -1.27}, "mean_basin_volumes_Å3": {"Na": 8.0, "Bi": 18.0, "Nb": 8.9, "O": 14.1}}, "structure": {"cell": {"a": 5.6, "b": 6.078, "c": 9.68, "beta": 123.29}, "sites": [["Na", "2a", 0, 0, 0], ["Bi", "4e", 0.235, 0.0412, 0.7474], ["Nb", "2d", 0.5, 0, 0.5], ["O", "4e", 0.141, 0.154, 0.4436], ["O", "4e", 0.2921, 0.7136, 0.428], ["O", "4e", 0.4134, 0.0583, 0.2726]], "relaxed_in": "r²SCAN", "starting_structure": "a calculated one from the Alexandria database"}, "ground_state": {"method": "r²SCAN", "program": "our DFT code", "energy_above_hull_meV_per_atom": 37, "magnetic_order": "none"}, "notes_on_the_results": {"notes": ["The remaining notes are on the crystal's structure and ground state.", "Without spin–orbit coupling, a wide gap in r²SCAN of an oxide of Bi is typically within about 10% of the measured edge of absorption."]}, "run_times": {"this_property": ["Our DFT code, r²SCAN single point with Bader charges (20 atoms, 140 k-points): 18 s on 16 vCPUs (Intel Xeon)."]}}